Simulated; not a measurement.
{"series": "Guests making the same hops into vacancies of amorphous Ru₅₀Zr₅₀, in which only the guest changes", "guest": "Y", "host": "amorphous Ru₅₀Zr₅₀", "what": "One Y atom on a site of Ru or Zr, hopping into a vacancy of that site's element beside it. A real glass needn't diffuse by vacancies, which can close up, above all when it's warm.", "method": "Plane-wave PAW DFT in our DFT code, in neutral cells at the host's own lattice, with a Gaussian smearing of 0.1 eV and no vibrational terms. r²SCAN relaxed the atoms to about 0.025 eV/Å, and ran climbing-image elastic bands to 0.06, at the one k-point (¼, ¼, ¼) and without the program's default test that a top has only one unstable direction. Its energies are single points with a search for lower electronic states, on a shifted 2×2×2 mesh, with a smooth cutoff centred on 510 eV, and are extrapolated to no smearing. PBEsol and RPBE have the same structures, scaled to the host's volume in that functional, with no relaxation or search of their own, so a very low barrier can come out negative. They start from r²SCAN's state, or for a foreign guest from V to Ni afresh, with a moment on it.", "search": "The learned potential PET-MAD-S 1.6 tried 24 random vacancies, each with up to three of its nearest like atoms. 14 stayed open at both ends of a hop with a barrier, and each took its easiest such hop. r²SCAN ran 12 of them for the host's own atom, and these are among those that it confirmed. So they aren't a fair sample of all its sites, and probably favour that atom over a guest. A guest starts from that atom's band. The potential also relaxed three bowed paths for it, and r²SCAN ran the lowest that went another way, if that was about as low. Other neighbours' hops, and the vacancy's way back round the guest, weren't tried.", "definitions": "The substitution energy is that of exchanging a host atom for the guest, with both elements as reservoirs. It and the binding count from any lower state to which the host relaxed once its atom was put back (host_settled_by_eV). A vacancy's formation energy is against its own element too. The binding is positive where the guest makes the vacancy cheaper to form. The barrier is the path's top over its start. The activation over the host's own atom is the guest's barrier, less that atom's on the same hop and less the binding. An element's reference is its crystal, relaxed in each functional: hexagonal close-packed Y (μB an atom: 0.7 in r²SCAN, though the real metal is no magnet); hexagonal close-packed Ru; hexagonal close-packed Zr. A rate is (kT/h) exp(−barrier/kT), with that prefactor assumed, for a guest that is already at the start. It ignores the hop back, and so is no rate of diffusion. Neighbours lie within 0.45 Å of the sum of the two covalent radii. Charges and volumes are Bader's, and are null where the program warned of unstable basins at or beside the guest, and for Be, whose charges proved erratic. Moments are Hirshfeld's, and in a host that is otherwise no magnet a small one on the cell alone may be an artefact. atoms_near lists those within 3.6 Å of the guest, by their x, y and z from it in Å. band is at the one k-point, and gives each image's distance of the guest from its start in Å, and its energy in eV. Of the other bands, an unfinished one was usually stopped as too high, so its top is no saddle, and one to no well ends under 0.05 eV below its top. band's_warnings are the program's own codes. estimated_change_at_a_relaxed_volume_eV comes from the pressures and the bulk modulus, and isn't included in any value.", "lab_check": "This missed its check. In 14 cases in glasses of metals alone, changes between guests in the main method's mean activation over the host's own atom were set against those in measured activation energies of diffusion (Hahn et al., 1987; Dörner and Mehrer, 1991; Sharma et al., 1994; Faupel et al., 2003). They were off by a mean of 0.28 eV, or 99% of their measured size, and 3 of the 6 over 0.3 eV had the right sign. No barrier, binding, substitution energy or vacancy's energy was checked by itself.", "known_errors": "Sites differ, and one guest's barriers in one host scatter by a median 60% of their mean. A missed path leaves a barrier too high. Twice as many bowed paths from another seed moved 48 barriers by a mean of 0.000 eV (0.0% of their mean size). Going from the one k-point to the mesh moved 1309 barriers of voids and vacancies by a mean of 0.05 eV (5% of their mean size), and a 3×3×3 mesh then moved 16 voids' barriers by a mean of 0.02 eV (1% of their mean size). VASP's r²SCAN, on the same structures, differed from 23 barriers by a mean of 0.005 eV (0.5% of their mean size). The test of a top's order left 13 voids' barriers unchanged, 12 of them in metallic glasses. Three more, in trial cells of nitrides, gave no comparison, as the repeat found a lower start. No larger cell was tried.", "the_host": {"cells": "3 periodic cells with no surface, chosen from four or five for a low energy and no strong Bragg peak, though so small a cell can be partly ordered or demixed. Learned potentials quenched them from the melt (NEP89, under 1 GPa, at about 7 and 30 K/ps; PET-MAD-S 1.6 at about 50 K/ps). The learned PET-MAD-S 1.6 annealed each briefly and kept whichever of 570 or more local disturbances, swaps of unlike atoms among them, lowered it, and r²SCAN relaxed it to about zero stress. Such a glass can still settle further, and a deposited film can be more porous, less pure or crystalline.", "atoms_in_a_cell": {"Ru": 50, "Zr": 50}, "in_r²SCAN_without_spin": {"density_g_cm3": 8.82, "one_cell's_rough_bulk_modulus_GPa": 170, "states_at_the_Fermi_level_per_eV_and_atom": 0.71}}, "over_the_hops": {"on_Ru_sites": {"substitution_energy_eV": {"count": 3, "mean": {"r²SCAN": 1.5, "PBEsol": 1.3, "RPBE": 1.42}, "r²SCAN's_range": [0.19, 2.63], "r²SCAN's_standard_error": 0.71, "methods'_agreement_beyond_0.05_eV": {"on_each_member's_sign": {"agree": 2, "disagree": 0, "too_close_to_tell": 1}, "on_each_pair's_order": {"agree": 3, "disagree": 0}}}, "binding_to_the_vacancy_eV": {"count": 2, "mean": {"r²SCAN": -0.07, "PBEsol": -0.02, "RPBE": -0.01}, "r²SCAN's_range": [-0.34, 0.21], "r²SCAN's_standard_error": 0.28, "methods'_agreement_beyond_0.05_eV": {"on_each_member's_sign": {"agree": 2, "disagree": 0}, "on_each_pair's_order": {"agree": 1, "disagree": 0}}}, "barrier_eV": {"count": 1, "mean": {"r²SCAN": 0.21, "PBEsol": 0.2, "RPBE": 0.19}, "methods'_agreement_beyond_0.05_eV": {"on_each_member's_sign": {"agree": 1, "disagree": 0}}}, "activation_over_the_host's_own_atom_eV": {"count": 1, "mean": {"r²SCAN": -0.91, "PBEsol": -1.0, "RPBE": -0.91}, "methods'_agreement_beyond_0.05_eV": {"on_each_member's_sign": {"agree": 1, "disagree": 0}}}}, "on_Zr_sites": {"substitution_energy_eV": {"count": 1, "mean": {"r²SCAN": 0.57, "PBEsol": 0.49, "RPBE": 0.5}, "methods'_agreement_beyond_0.05_eV": {"on_each_member's_sign": {"agree": 1, "disagree": 0}}}, "binding_to_the_vacancy_eV": {"count": 1, "mean": {"r²SCAN": 0.35, "PBEsol": 0.29, "RPBE": 0.31}, "methods'_agreement_beyond_0.05_eV": {"on_each_member's_sign": {"agree": 1, "disagree": 0}}}, "barrier_eV": null, "activation_over_the_host's_own_atom_eV": null}}, "hops": [{"hop": 1, "cell": 1, "between_sites_of": "Ru", "no_barrier": "From both sites the guest relaxed to within 1 Å of one place, so it makes no hop between them.", "doubts": ["Some of these results are doubtful; see the notes after them."], "substitution_energy_eV": {"r²SCAN": 0.19, "PBEsol": 0.04, "RPBE": 0.2}, "binding_to_the_vacancy_eV": {"r²SCAN": 0.21, "PBEsol": 0.26, "RPBE": 0.26}, "barrier_of_the_host's_own_atom_eV": {"r²SCAN": 0.53, "PBEsol": 0.56, "RPBE": 0.5}, "vacancy's_formation_energy_with_no_guest_eV": {"r²SCAN": 1.42, "PBEsol": 1.46, "RPBE": 1.37}, "in_r²SCAN": {"with_no_vacancy": {"distance_from_the_site_Å": 0.9, "neighbours": {"Ru": {"count": 6, "shortest_Å": 2.76, "mean_Å": 3.03}, "Zr": {"count": 8, "shortest_Å": 3.11, "mean_Å": 3.37}}, "charge_e": 1.43, "volume_Å³": 15.3, "moment_μB": 0.0}, "at_the_start": {"neighbours": {"Ru": {"count": 4, "shortest_Å": 2.83, "mean_Å": 3.02}, "Zr": {"count": 10, "shortest_Å": 3.05, "mean_Å": 3.53}}, "charge_e": 1.43, "volume_Å³": 17.3, "moment_μB": 0.0, "atoms_near": "Ru 1.79 -1.75 1.33; Ru -2.48 1.45 -0.97; Ru -2.83 -1.04 -0.35; Zr 0.21 2.87 -0.99; Zr -1.41 -2.45 1.47; Ru -0.44 -0.60 3.11; Zr 1.47 1.49 2.41; Zr 2.22 -2.27 -1.36; Zr -1.78 -0.44 -3.01; Zr -1.03 -2.99 -1.61; Zr -2.87 0.21 2.09"}}, "notes_on_the_results": {"doubts": ["At the start, a host atom lies over 1 Å from its place in the hop of the host's own atom."]}}, {"hop": 2, "cell": 1, "between_sites_of": "Ru", "no_barrier": "From both sites the guest relaxed to within 1 Å of one place, so it makes no hop between them.", "no_binding": "The guest's places with and without the vacancy are 1.0 Å apart, so the difference between two sites might count as binding.", "substitution_energy_eV": {"r²SCAN": 1.67, "PBEsol": 1.52, "RPBE": 1.63}, "barrier_of_the_host's_own_atom_eV": {"r²SCAN": 1.02, "PBEsol": 1.01}, "vacancy's_formation_energy_with_no_guest_eV": {"r²SCAN": 0.53, "PBEsol": 0.53, "RPBE": 0.5}, "in_r²SCAN": {"with_no_vacancy": {"distance_from_the_site_Å": 0.6, "neighbours": {"Ru": {"count": 5, "shortest_Å": 2.61, "mean_Å": 3.16}, "Zr": {"count": 8, "shortest_Å": 2.92, "mean_Å": 3.19}}, "charge_e": 1.15, "volume_Å³": 16.1, "moment_μB": 0.0}, "at_the_start": {"neighbours": {"Ru": {"count": 4, "shortest_Å": 3.0, "mean_Å": 3.38}, "Zr": {"count": 9, "shortest_Å": 2.96, "mean_Å": 3.32}}, "charge_e": 1.17, "volume_Å³": 18.6, "moment_μB": 0.0, "atoms_near": "Zr 1.35 -1.52 -2.15; Zr 2.48 1.55 0.62; Ru 0.77 1.34 2.57; Zr -1.88 2.35 0.56; Zr -2.89 -1.00 -0.90; Ru 2.16 -2.34 0.23; Zr -0.42 -3.10 1.12; Zr -1.43 -0.26 3.06; Zr 1.97 -1.26 2.61"}}}, {"hop": 3, "cell": 2, "between_sites_of": "Zr", "no_barrier": "From both sites the guest relaxed to within 1 Å of one place, so it makes no hop between them.", "substitution_energy_eV": {"r²SCAN": 0.57, "PBEsol": 0.49, "RPBE": 0.5}, "binding_to_the_vacancy_eV": {"r²SCAN": 0.35, "PBEsol": 0.29, "RPBE": 0.31}, "barrier_of_the_host's_own_atom_eV": {"r²SCAN": 0.35, "PBEsol": 0.32, "RPBE": 0.33}, "vacancy's_formation_energy_with_no_guest_eV": {"r²SCAN": 3.12, "PBEsol": 3.28, "RPBE": 2.94}, "in_r²SCAN": {"with_no_vacancy": {"distance_from_the_site_Å": 0.0, "neighbours": {"Ru": {"count": 8, "shortest_Å": 2.64, "mean_Å": 3.04}, "Zr": {"count": 8, "shortest_Å": 3.15, "mean_Å": 3.4}}, "charge_e": 1.5, "volume_Å³": 14.4, "moment_μB": 0.0}, "at_the_start": {"neighbours": {"Ru": {"count": 8, "shortest_Å": 2.76, "mean_Å": 3.11}, "Zr": {"count": 6, "shortest_Å": 3.25, "mean_Å": 3.42}}, "charge_e": 1.55, "volume_Å³": 15.4, "moment_μB": 0.0, "atoms_near": "Ru -2.69 -0.13 -0.62; Ru -1.30 2.49 0.22; Ru 1.03 -1.94 -1.89; Ru 2.12 0.08 2.10; Ru 0.38 -2.12 2.30; Ru 1.84 1.13 -2.36; Zr 0.96 2.61 1.69; Ru 3.10 1.04 -0.12; Zr -1.63 1.32 -2.55; Zr -1.27 -3.06 0.23; Zr 2.61 -2.01 0.59; Zr 0.69 3.14 -1.44"}}}, {"hop": 4, "cell": 3, "between_sites_of": "Ru", "doubts": ["Some of these results are doubtful; see the notes after them."], "barrier_eV": {"r²SCAN": 0.21, "PBEsol": 0.2, "RPBE": 0.19}, "end_over_start_eV": {"r²SCAN": -0.33, "PBEsol": -0.25, "RPBE": -0.33}, "substitution_energy_eV": {"r²SCAN": 2.63, "PBEsol": 2.34, "RPBE": 2.43}, "binding_to_the_vacancy_eV": {"r²SCAN": -0.34, "PBEsol": -0.29, "RPBE": -0.29}, "activation_over_the_host's_own_atom_eV": {"r²SCAN": -0.91, "PBEsol": -1.0, "RPBE": -0.91}, "barrier_of_the_host's_own_atom_eV": {"r²SCAN": 1.46, "PBEsol": 1.49, "RPBE": 1.38}, "vacancy's_formation_energy_with_no_guest_eV": {"PBEsol": 0.85, "RPBE": 0.92}, "log10_of_the_hop's_rate_per_s": {"100 °C": {"r²SCAN": 10.1, "PBEsol": 10.2, "RPBE": 10.4, "spread": 0.3}, "400 °C": {"r²SCAN": 11.6, "PBEsol": 11.7, "RPBE": 11.7, "spread": 0.1}}, "in_r²SCAN": {"with_no_vacancy": {"distance_from_the_site_Å": 0.3, "neighbours": {"Ru": {"count": 6, "shortest_Å": 2.63, "mean_Å": 3.28}, "Zr": {"count": 8, "shortest_Å": 2.89, "mean_Å": 3.09}}, "charge_e": 1.04, "volume_Å³": 16.1, "moment_μB": 0.0}, "at_the_start": {"neighbours": {"Ru": {"count": 3, "shortest_Å": 2.71, "mean_Å": 2.98}, "Zr": {"count": 8, "shortest_Å": 2.92, "mean_Å": 3.07}}, "charge_e": 0.74, "volume_Å³": 18.4, "moment_μB": 0.0, "atoms_near": "Ru 0.23 2.58 0.79; Zr 1.95 0.76 2.03; Ru -2.30 1.72 0.56; Zr 0.49 2.26 -1.82; Zr -2.17 0.12 -2.00; Zr 2.44 -0.87 -1.46; Zr 0.50 -2.08 2.13; Zr -2.59 -0.93 1.26; Zr -0.89 -2.86 -1.34; Ru 2.80 1.68 -0.56; Zr -0.93 0.76 3.25"}, "at_the_top": {"neighbours": {"Ru": {"count": 5, "shortest_Å": 3.35, "mean_Å": 3.64}, "Zr": {"count": 9, "shortest_Å": 2.85, "mean_Å": 3.28}}, "charge_e": 0.87, "volume_Å³": 19.5, "moment_μB": 0.0, "atoms_near": "Zr -1.61 -2.26 -0.63; Zr 2.81 0.26 -0.62; Zr 1.39 1.50 2.29; Zr -2.78 0.89 -1.10; Zr 0.03 2.93 -1.07; Zr 0.21 -1.29 2.98; Zr -2.71 -0.17 1.94; Ru 2.65 -1.59 1.30"}, "moving_most_across_the_top": "the guest", "at_the_end": {"neighbours": {"Ru": {"count": 6, "shortest_Å": 3.05, "mean_Å": 3.26}, "Zr": {"count": 9, "shortest_Å": 2.99, "mean_Å": 3.49}}, "charge_e": 1.41, "volume_Å³": 17.6, "moment_μB": 0.0}, "jump_Å": 2.58, "neighbours_left_behind": 4, "other_atoms_that_moved_over_1_Å": ["Zr 2.1"], "band": [[0.0, 0.0], [0.1, 0.04], [0.2, 0.07], [0.4, 0.13], [0.6, 0.17], [1.1, 0.23], [1.6, 0.19], [2.0, 0.1], [2.3, -0.03], [2.5, -0.25], [2.6, -0.34]], "other_bands'_tops_eV": ["0.23"], "moved_with_spin": false, "rise_in_the_cell's_pressure_from_start_to_top_GPa": -0.12, "estimated_change_at_a_relaxed_volume_eV": {"barrier": 0.0}}, "notes_on_the_results": {"doubts": ["At the end, the guest lies over 1 Å from its place in the hop of the host's own atom."]}}], "run_times": ["r²SCAN relaxations and elastic bands in our DFT code, for a hop into a vacancy, 5 runs (99 atoms): 24 to 66 s each on one H100.", "searches for lower electronic states, and single points in r²SCAN, PBEsol and RPBE, in our DFT code, 6 runs (99 to 100 atoms): 42 to 120 s each on one H200.", "a search for paths on the learned potential PET-MAD-S 1.6, 4 runs (99 atoms): 39 to 904 s each on 4 vCPUs (AMD EPYC, Intel Xeon).", "searches for lower electronic states, and single points in r²SCAN, PBEsol and RPBE, in our DFT code, 9 runs (99 to 100 atoms): 38 to 125 s each on one H100.", "r²SCAN relaxations in our DFT code, of a guest on the host's site, 4 runs (100 atoms): 242 to 482 s each on 8 vCPUs (AMD EPYC 9755).", "r²SCAN relaxations and elastic bands in our DFT code, for a hop into a vacancy, 3 runs (99 atoms): 30 to 33 s each on one H200.", "r²SCAN relaxation of an element's crystal in our DFT code, 3 runs (2 atoms): 12 to 22 s each on 8 vCPUs (AMD EPYC).", "PBEsol relaxation of an element's crystal in our DFT code, 3 runs (2 atoms): 8 to 14 s each on 8 vCPUs (AMD EPYC).", "RPBE relaxation of an element's crystal in our DFT code, 3 runs (2 atoms): 8 to 13 s each on 8 vCPUs (AMD EPYC)."]}